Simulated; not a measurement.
{"material": "amorphous Ge₁₃S₄₉Se₂₇Te₁₁", "nominal_atomic_percent": {"Ge": 13.0, "S": 49.0, "Se": 27.0, "Te": 11.0}, "how_its_cells_were_made": "A learned potential (a NEP) cooled 6 melts of about 100 atoms (starting temperature 1200 K) at 0.7 K/ps, under 0.3 GPa, and another, PET-MAD, annealed them. VASP, in r²SCAN+rVV10 without spin, then relaxed each glass's atoms and volume at 0 K. The melts were cooled under a load, which was chosen to bring six trial glasses near their measured densities. So fast a quench leaves more disorder than a real glass has, and the composition may really crystallise or unmix.", "cell": "Number 4 of 6. One cell's values scatter about the glass's.", "atoms_in_the_cell": {"Ge": 13, "S": 49, "Se": 27, "Te": 11}, "structure": {"method": "A learned potential's quench, last relaxed in r²SCAN+rVV10 by our DFT code.", "cubic_cell_side_angstrom": 14.212, "positions_angstrom": {"Ge": [[13.29, 7.6, 4.72], [10.18, 9.86, 0.29], [4.67, 10.47, 6.72], [9.97, 7.46, 5.95], [0.76, 1.06, 8.28], [10.5, 7.35, 2.58], [5.26, 4.87, 9.51], [13.06, 5.22, 11.92], [11.07, 6.77, 13.5], [3.65, 7.63, 7.92], [2.3, 6.53, 4.63], [8.32, 6.83, 8.81], [9.44, 0.71, 3.42]], "S": [[13.95, 12.05, 13.94], [12.99, 11.59, 5.71], [10.2, 12.9, 4.12], [2.67, 4.64, 3.45], [4.38, 14.15, 13.4], [10.79, 5.31, 11.83], [4.64, 2.77, 8.97], [13.9, 13.56, 10.83], [10.43, 2.44, 4.44], [14.19, 8.47, 11.38], [9.97, 0.81, 1.21], [7.45, 11.54, 14.03], [0.51, 6.38, 5.93], [4.56, 7.12, 0.55], [7.23, 0.85, 3.63], [5.98, 9.8, 5.02], [1.52, 0.27, 10.27], [8.63, 8.52, 7.36], [9.44, 6.46, 0.81], [1.85, 7.89, 2.88], [6.68, 5.6, 7.94], [5.06, 12.67, 6.77], [3.68, 2.27, 1.49], [8.85, 7.62, 4.03], [2.07, 0.02, 6.8], [6.24, 7.07, 11.45], [11.42, 9.28, 2.05], [13.92, 3.16, 12.0], [6.1, 5.0, 11.58], [10.98, 8.84, 12.69], [4.91, 6.88, 2.52], [2.03, 3.14, 4.69], [4.28, 3.6, 0.06], [10.26, 5.69, 8.65], [10.11, 5.32, 6.61], [6.9, 4.99, 4.61], [5.26, 9.15, 8.43], [0.88, 3.32, 8.42], [8.17, 7.55, 10.92], [7.93, 9.59, 0.32], [10.6, 12.06, 0.16], [12.46, 12.18, 1.1], [3.37, 6.09, 9.49], [7.25, 12.56, 1.58], [1.33, 8.22, 12.83], [11.88, 8.58, 6.14], [4.13, 6.74, 5.92], [13.41, 13.38, 4.96], [1.84, 8.91, 8.06]], "Se": [[7.88, 0.8, 13.04], [3.38, 8.76, 11.99], [9.66, 3.86, 2.92], [2.6, 0.71, 0.37], [5.43, 3.47, 5.39], [13.85, 11.29, 7.82], [13.25, 6.11, 14.15], [6.02, 12.29, 10.34], [0.32, 9.3, 3.63], [13.7, 14.09, 12.94], [2.36, 10.06, 6.25], [0.92, 13.37, 3.42], [1.81, 3.85, 11.71], [13.16, 4.0, 7.59], [7.96, 11.47, 9.04], [14.0, 6.58, 10.19], [12.23, 5.96, 3.4], [12.72, 0.45, 7.8], [4.49, 1.75, 10.99], [4.64, 10.2, 3.29], [11.82, 10.63, 8.88], [3.59, 13.33, 8.28], [8.4, 11.79, 4.75], [9.83, 13.89, 10.18], [2.65, 4.96, 13.64], [6.47, 5.17, 2.5], [14.11, 2.75, 4.37]], "Te": [[4.93, 12.54, 2.37], [11.28, 11.86, 10.99], [6.77, 0.54, 10.71], [13.94, 1.12, 2.37], [8.92, 12.78, 7.12], [3.49, 12.12, 12.41], [10.01, 1.64, 11.8], [11.04, 2.97, 0.97], [4.3, 9.82, 14.09], [11.51, 2.45, 8.79], [6.9, 1.51, 5.94]]}}, "density": {"method": "The volume that VASP's r²SCAN+rVV10 gave after the learned potential's quench.", "known_error": "It was about 4% under the measured density in 32 chalcogenide glasses and films.", "g_per_cm3": 3.5}, "thermal_conductivity": {"method": "Calculated by the harmonic theory of Allen and Feldman, in r²SCAN+rVV10 without spin, by our plane-wave PAW DFT code. That relaxed the cell's atoms again at its volume, to 0.003 eV/Å, and found its force constants by perturbation theory, at 300 eV and Γ. They were interpolated to 4×4×4 wavevectors, with the long-ranged forces of the Born charges. A mode's diffusivity sums its couplings to the others by the heat flux, and we gave that sum's delta function a Gaussian's standard deviation of 0.49 meV, which is four spacings of the lower half of the modes. The modes have Bose–Einstein statistics, and the structure is frozen at every temperature. Anharmonicity, the long free paths of sound waves, any electrons' heat and a film's interfaces are left out.", "known_error": "It usually reads low, and it failed its check on changes. For about 35 chalcogenide glasses and films at room temperature, it gave a median of about 0.75 of the measured value, and 0.6 to 1.15 for eight in ten. Most bulk selenides read about 0.7, as did Ge₂Sb₂Te₅, the best-measured film, while one laboratory's films and two Te-rich glasses mostly read high. It followed the changes among bulk Ge–Ga–Se glasses, but among like tellurides it did worse than assuming none. Other temperatures are unchecked, and many such glasses soften or crystallise below 600 K.", "at_300_k_w_per_m_k": 0.137, "along_x_y_and_z_at_300_k_w_per_m_k": [0.139, 0.147, 0.124], "by_temperature_w_per_m_k": {"100 K": 0.122, "150 K": 0.13, "200 K": 0.133, "250 K": 0.135, "300 K": 0.137, "400 K": 0.138, "500 K": 0.139, "600 K": 0.139}}, "dielectric_response": {"method": "Perturbation theory in r²SCAN+rVV10 by our DFT code, on one shifted k-point, with the ions' part from the harmonic modes at Γ. One soft mode can dominate that part in a cell.", "known_error": "These weren't checked against measurements, and defect levels in a quenched cell's gap can inflate them. In 99 chalcogenide cells the electronic constant was a median 6% above that of a method in VASP, and the static one 9%.", "electronic_dielectric_constant": 6.83, "static_dielectric_constant": 10.6, "mean_born_charges_e": {"Ge": 2.62, "S": -0.81, "Se": -0.06, "Te": 0.65}}, "run_times": ["r²SCAN+rVV10 relaxation, perturbation theory with a field and Allen–Feldman sums in our DFT code (100 atoms): 680 s on 16 vCPUs (AMD EPYC)."]}